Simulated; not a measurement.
{"formula": "GdBO3", "space_group": "C2/c", "property": "altermagnetism and spin splitting", "method": {"name": "r²SCAN", "program": "dft", "known_error": "Its classing of a given order agreed with a second analysis for all 137 antiferromagnets in our tests, and r²SCAN overstated the largest splitting by 40% in the one metal that we set against photoemission (Yang et al., arXiv:2405.12575)."}, "notes": ["These values belong to the calculated collinear order, which may well not be the real one, and another order would have others.", "A mean splitting is over a k-mesh with points where symmetry allows no splitting, which in our tests made it typically 5% too low, and can hide most of a small one.", "The remaining notes are on the crystal's structure and ground state.", "The gap in r²SCAN is typically 20 to 30% too narrow, by our tests.", "r²SCAN can choose the wrong magnetic order, or give one to a crystal that really has none."], "caution": "The crystal's structure or ground state is in some doubt; see the notes after the results.", "structure": {"cell": {"a": 11.48, "b": 6.638, "c": 9.675, "beta": 112.89}, "sites": [["Gd", "4c", 0.25, 0.25, 0], ["Gd", "8f", 0.0858, 0.2433, 0.4993], ["B", "4e", 0, 0.8208, 0.25], ["B", "8f", 0.1185, 0.4637, 0.247], ["O", "4e", 0, 0.3692, 0.25], ["O", "8f", 0.0475, 0.0691, 0.8898], ["O", "8f", 0.1062, 0.3105, 0.7479], ["O", "8f", 0.1257, 0.409, 0.1058], ["O", "8f", 0.2205, 0.409, 0.3868]], "relaxed_in": "r²SCAN", "starting_structure": "a calculated one from the Materials Project"}, "values": {"is_altermagnet": true, "largest_spin_moment_within_a_sphere_μB": 6.87, "wave_type": "d", "mean_splitting_in_the_top_1_eV_of_filled_states_eV": 0.017, "mean_splitting_in_the_bottom_1_eV_of_empty_states_eV": 0.003, "largest_splitting_in_those_filled_states_eV": 0.126, "is_clearly_below_other_sorts_of_order": false, "best_other_order_less_best_altermagnet_meV_per_magnetic_atom": 0.0}, "ground_state": {"method": "r²SCAN", "program": "dft", "energy_above_hull_meV_per_atom": 0, "magnetic_order": "antiferromagnetic", "kind_of_order_is_decided_in_this_method": false}, "notes_on_the_results": {"notes": ["In the calculated order, spins are opposed in all of the Gd2–Gd2 pairs at 3.77 Å and in half of the Gd1–Gd2 pairs at 3.78 Å. An element's sites are numbered as they come in the structure. The real crystal's pattern can be another.", "It is an altermagnet, of d-wave type. No translation or inversion takes one spin's atoms to the other's, but a twofold rotation does. So the two spins' bands are split, with a sign that changes across two surfaces through Γ. Of the orders that were searched, the best that isn't an altermagnet lies within 0.5 meV per Gd of it, which is too close to rank. An order that alternates from cell to cell is no altermagnet. For each of the 5 distinct ways to double the cell, the one that is most like this order was also run, with no atom moved from this order's own relaxed structure. The lowest of those, which alternates across the (001) planes, lies within 0.5 meV per Gd of it, which is too close to rank. The energy that is given for the best other order counts the lowest of the doubled cells too.", "The splittings leave out spin–orbit coupling, and are between each band and the same band of the other spin at its k-point. The largest splitting found in the top 1 eV of the filled states is 0.13 eV, between −0.80 and −0.67 eV from the valence top, at the zone-boundary point k = (0.5, 0.5, 0). Bands are paired in order of energy, which understates a splitting where they cross. Here k is in the reciprocal axes of the conventional cell.", "The remaining notes are on the crystal's structure and ground state.", "The magnetic order is undecided, since the lowest states are too close to rank with confidence.", "The gap depends on the order: in r²SCAN and on the same k-points, another state, with a net moment of 2.3 μB per formula unit, has a gap that is 0.08 eV narrower."]}, "run_times": {"this_property": ["r²SCAN single point, 6 runs (spin-polarised): from 40 s to 2.5 min (both of those: 60 atoms, 60 k-points) on 16 vCPUs (AMD EPYC), summing to 8.6 min."]}}